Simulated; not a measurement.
{"fragment": "Rh(C2H4)2(acac)", "formula": "RhC9H15O2", "covered_by": "Zn*, 25 in the cell, or 15.9 a nm²", "abbreviations": {"acac": "acetylacetonate, C5H7O2"}, "face": "Rh(111)", "about": "Part of a network of reactions for the thermal atomic layer deposition of Rh on itself. The slab was cut from the crystal at rev-vdW-DF2's lattice (a = 3.811 Å), and is 6.6 Å thick, with its lowest 50% of atoms held. In rev-vdW-DF2's tests of this slab with Cl, CO and an adatom, a finer k-mesh than the energies' moved an energy of adsorption by up to 0.01 eV (0.6%), a wider cell (where the site was the same) by 0.04 eV (2.1%), and more held layers by 0.06 eV (3.0%), where the percentages are of those energies' mean size. The clean slab has no moment in rev-vdW-DF2, but r²SCAN+rVV10 has a magnetic state that is 3 meV an atom lower, which isn't used.", "method": "Plane-wave PAW DFT in our DFT code. rev-vdW-DF2 made the structures and vibrations, from starts that learned potentials proposed, and r²SCAN+rVV10, optB88-vdW and RPBE are single points on those structures. optB88-vdW is close kin to rev-vdW-DF2, so their agreement shows little. RPBE has no dispersion, so it binds large fragments too weakly, to the slab and to each other. A star marks what is adsorbed. Energies are electronic, with no zero-point energy unless they say so. PET-MAD ran with D3 dispersion. The slab is Rh100, with its lowest 50 atoms held, in a cell of 1.57 nm² by 27.5 Å, with a dipole correction. Its k-mesh is 2×2 shifted for structures and 3×3 for energies, which are extrapolated from a Gaussian smearing of 0.2 eV. Each energy had a search for lower electronic states. rev-vdW-DF2's also tested for a magnet, and the other methods have spin only where it found one. In a bond or a structure the slab's atoms are marked (s) and the layer's (l), and z is from the slab's highest atom under the layer alone. Atoms count as bonded within 1.22 times the sum of their covalent radii plus 0.1 Å, and hollows of different stacking aren't told apart. Wavenumbers are with the slab held still, so by the reduced mass the stretch of a bond to one of its atoms is too low, by up to about half where that atom is much the lighter. The layer is held still too, so the stretch of a heavy atom's bond to one of its light atoms can be several times too low. The layer serves as the surface. Its atoms stay near their places in the lowest arrangement found in which all touch the slab, and none of the slab's moves by over about 1.8 Å. Each energy is taken against that layer alone. Whatever the equation names is added to the whole layer. Whether such a layer would form, or last at a process's temperature, isn't tested here.", "the_layer_alone_in_rev-vdW-DF2": {"copies_by_their_bonds": {"Zn to 3 Rh": 25}, "contacts_of_bonding_length_between_copies": {"Zn–Zn": 75}}, "known_errors": ["Against 9 binding energies of H, O and small molecules on Ru, Rh and Ir, derived from measurements, the mean absolute error was 0.33 eV (29% of the mean size) in rev-vdW-DF2, 0.49 (43%) in r²SCAN+rVV10, 0.33 (29%) in optB88-vdW and 0.29 (25%) in RPBE. In rev-vdW-DF2, all of them were too strong. RPBE's error is mostly that of NH₃ and two alkanes, which it binds too weakly or not at all. In rev-vdW-DF2, 7 differences between them of over 0.2 eV (0.61 on average) were 25% off, and 100% had the right sign. So rev-vdW-DF2 missed our pass mark (0.2 eV and 25%, with differences under 50% off and 85% right in sign). Trends between faces are barely tested. No measured case had a halogen, a precursor or a large ligand, or was on Mo or a compound.", "In all 26 whole reactions that were checked against tabulated enthalpies (of metal halides, carbonyls and RuO₄), all four methods put the way from the gaseous precursor to the film too far uphill, by a mean 1.6 to 1.9 eV a molecule (47% to 57% of the mean size). Their spread doesn't show this error, and how it's shared among the steps is unknown.", "That check is of clean faces. Among spectators only two values were checked, water's binding among O on Ru and CO's barrier to burning among O on Rh (with 0.44 of a layer, against the measured 0.5), and the mean absolute error was 0.18 eV (20% of the mean size) in rev-vdW-DF2, 0.33 (37%) in r²SCAN+rVV10, 0.18 (21%) in optB88-vdW and 0.27 (30%) in RPBE. These are too few for a pass.", "A lower arrangement may exist. A fragment that is no step's reactant has seldom had such a start.", "Of 161 random states and tops on covered faces, a search twice as long from another seed found one lower by over 0.1 eV for 29 (18%), by 1.12 eV at most, and only a higher one for 25. It found one for 1 of the 2 that had none.", "In 14 random cases with no spin in the narrower cells, VASP's r²SCAN+rVV10 gave the saddles' heights over their two ends within 0.008 eV of this program's on average (1.0% of their mean size), and 0.04 eV at worst."], "search": "The learned potential PET-MAD relaxed 112 starts, and then 96 changes to the lowest. The starts brought the free molecule down onto the layer, and as that could bond its centre to the surface, 72 more were docked. Another learned potential relaxed the lowest again, with more starts. DFT relaxed 4 of the proposed structures.", "reaction": "Rh(C2H4)2(acac)(g) → Rh(C2H4)2(acac)*", "its_energy_eV": {"covered": {"rev-vdW-DF2": -0.8, "r²SCAN+rVV10": -1.0, "optB88-vdW": -1.03, "RPBE": 0.46, "range": "1.49 eV, 181% of their mean size (0.23 eV without RPBE)", "signs": "differ, but only by RPBE's"}, "clean": {"rev-vdW-DF2": -2.46, "r²SCAN+rVV10": -3.12, "optB88-vdW": -2.48, "RPBE": 0.47}}, "rise_from_the_clean_face_eV": {"rev-vdW-DF2": 1.67, "r²SCAN+rVV10": 2.11, "optB88-vdW": 1.46, "RPBE": -0.01, "range": "2.12 eV, 162% of their mean size (0.65 eV without RPBE)", "signs": "too near zero to tell"}, "in_rev-vdW-DF2": {"bonded": "no bond to the slab", "bonded_on_the_clean_face": "Rh to 2 Rh; C to 1 Rh (×3); O to 1 Rh (×2)", "bonds_to_the_slab_Å": "none, and the nearest contact is 2.82 Å", "own_bonds_Å": {"Rh1–C2": 2.13, "Rh1–C5": 2.12, "C2–C5": 1.4, "Rh1–C8": 2.13, "Rh1–C11": 2.12, "C8–C11": 1.4, "C14–C18": 1.51, "Rh1–O19": 2.04, "C18–O19": 1.28, "C18–C20": 1.41, "C20–C22": 1.41, "C22–C23": 1.51, "Rh1–O27": 2.04, "C22–O27": 1.28}, "bader_charge_e": -0.08, "bader_charges_e": {"Rh1": 0.69, "C2": -0.09, "C5": -0.07, "C8": -0.09, "C11": -0.07, "C14": 0.01, "C18": 0.75, "O19": -1.1, "C20": -0.07, "C22": 0.75, "C23": 0.01, "O27": -1.1}, "work_function_eV": {"the_layer_alone": 4.65, "with_it": 4.21}, "wavenumbers_cm-1": "14 26 28 35 63 65 81 93 98 108 114 139 166 169 190 215 226 256 276 281 402 406 424 437 473 496 525 605 640 674 679 714 783 803 809 912 921 924 927 931 953 956 983 995 1005 1010 1013 1183 1187 1190 1224 1234 1252 1340 1342 1383 1405 1407 1416 1420 1422 1437 1486 1497 1506 1526 2939 2942 2992 2993 3000 3002 3024 3027 3036 3036 3073 3075 3097 3105 3110", "structure_Å": "Rh1 0.00 0.00 5.95; C2 -1.45 -1.51 5.59; H3 -2.40 -1.11 5.23; H4 -0.99 -2.26 4.94; C5 -1.13 -1.49 6.95; H6 -0.41 -2.20 7.36; H7 -1.83 -1.06 7.68; C8 -1.45 1.51 5.59; H9 -2.39 1.12 5.21; H10 -0.98 2.27 4.95; C11 -1.15 1.47 6.96; H12 -0.43 2.18 7.38; H13 -1.85 1.04 7.67; C14 3.53 -2.49 5.75; H15 3.59 -2.84 6.79; H16 3.06 -3.29 5.16; H17 4.55 -2.31 5.38; C18 2.67 -1.25 5.70; O19 1.41 -1.47 5.77; C20 3.29 0.01 5.63; H21 4.38 0.01 5.56; C22 2.67 1.26 5.71; C23 3.52 2.51 5.76; H24 3.04 3.31 5.19; H25 3.59 2.84 6.80; H26 4.53 2.34 5.37; O27 1.40 1.47 5.78"}, "notes": ["Rh(C2H4)2(acac)* is bound differently on the clean face (Rh to 2 Rh; C to 1 Rh (×3); O to 1 Rh (×2)), so the two faces' values are of unlike states."], "doubts": ["Some of these results are doubtful; see the notes after them."], "notes_on_the_results": {"doubts": ["On PET-MAD 12 of 112 starts of Rh(C2H4)2(acac)* on the clean face broke up, so it may split as it lands. Its state is only the lowest that stayed whole."]}, "run_times": ["a search for a fragment's layers with the learned potential PET-MAD (133 atoms): 1,267 s on 16 vCPUs (AMD EPYC).", "anneals by molecular dynamics, and relaxations with a learned potential, and not DFT (125 atoms): 46 s on one shared H100.", "relaxations with a learned potential, and not DFT, 2 runs (125 to 152 atoms): 1 to 23 s each on one shared H100.", "rev-vdW-DF2 relaxation of a slab in our DFT code, 6 runs (125 to 152 atoms): 81 to 1,367 s each on 16 vCPUs (AMD EPYC, Intel Xeon).", "rev-vdW-DF2 single point on a slab in our DFT code, with a search for lower electronic states, 2 runs (125 atoms): 76 to 1,371 s each on 16 vCPUs (AMD EPYC, Intel Xeon).", "a search for a fragment's poses with the learned potential PET-MAD (152 atoms): 2,885 s on 16 vCPUs (Intel Xeon).", "a run of our DFT code that needed more memory, 2 runs (125 to 152 atoms): 767 to 1,259 s each on 16 vCPUs (Intel Xeon).", "rev-vdW-DF2 single point on a slab in our DFT code, with a search for lower electronic states, 2 runs (125 to 152 atoms): 651 to 796 s each on 32 vCPUs (AMD EPYC, Intel Xeon).", "r²SCAN+rVV10 single point on a slab in our DFT code, with a search for lower electronic states, 2 runs (125 to 152 atoms): 414 to 862 s each on 16 vCPUs (AMD EPYC, Intel Xeon).", "optB88-vdW single point on a slab in our DFT code, with a search for lower electronic states, 2 runs (125 to 152 atoms): 169 to 171 s each on 16 vCPUs (AMD EPYC, Intel Xeon).", "RPBE single point on a slab in our DFT code, with a search for lower electronic states, 2 runs (125 to 152 atoms): 95 to 105 s each on 16 vCPUs (AMD EPYC).", "rev-vdW-DF2 force constants of an adsorbate by finite differences in our DFT code, 5 runs (152 atoms): 1,518 to 2,694 s each on 16 vCPUs (AMD EPYC, Intel Xeon)."]}